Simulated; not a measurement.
{"formula": "AuCN", "space_group": "P6mm", "property": "lattice thermal conductivity", "of": {"temperature_K": 600}, "method": {"name": "the phonons' Boltzmann equation with three-phonon, four-phonon and isotope scattering, and wave-like tunnelling between branches, on forces from r²SCAN+rVV10", "program": "The DFT code, phono3py 4.13 and FourPhonon 1.3, with our own scripts for the force constants", "known_error": "In our tests near 300 K, some in PBEsol, crystals that were too anharmonic for this method or had imaginary modes came out at 0.3 to 4 times the measured value."}, "notes": ["The crystal is taken as perfectly ordered, and any mixing of its elements on one kind of site, as in a solid solution, would usually lower the conductivity, and greatly if their masses differ widely.", "Wavevectors q are in the reciprocal axes of the conventional cell.", "The values leave out spin–orbit coupling.", "The remaining notes are on the crystal's structure and ground state.", "With spin–orbit coupling a gap in r²SCAN+rVV10 is usually too narrow, so it needn't be nearer the real one than the gap without."], "caution": "Some of these results are doubtful; see the notes after them.", "structure": {"cell": {"a": 3.325, "c": 5.073}, "sites": [["Au", "1a", 0, 0, 0], ["C", "1a", 0, 0, 0.3804], ["N", "1a", 0, 0, 0.6082]], "relaxed_in": "r²SCAN+rVV10", "starting_structure": "a calculated one from the Materials Project"}, "values": {"conductivity_W_per_m_K": null}, "ground_state": {"method": "r²SCAN+rVV10", "program": "dft", "energy_above_hull_meV_per_atom": 396, "magnetic_order": "none"}, "notes_on_the_results": {"notes": ["The conductivity isn't settled, since the calculation gives its phonons a mean width of 11.8% of their frequencies, which is too wide for the method, whose limit is 8%. That width may be the method's error, since the crystal has stiff bonds, with phonons up to 2281 cm⁻¹, and where such bonds swing, as in a molecular ion, this method can overstate four-phonon scattering. Without four-phonon scattering, whose calculated rates are unsure once they are so high, the mean width would be 2.5%. The fitted force constants give no imaginary phonon.", "The solution itself came to 7.60 W/(m K), as a mean over directions. That and the figures below may be far off, and count as no values. In our tests, crystals that were too anharmonic mostly came out at 0.4 to 0.9 times their measured conductivities, but CuI at 4 times. The force constants were fitted to the forces in 96 randomly displaced supercells, with Born charges found by perturbation theory with r²SCAN.", "By direction, the solution came to 0.48 W/(m K) in the plane of a and b, and 21.8 along c. Across weak bonds the value is the least sure: in three layered crystals, other random supercells moved it by 11 to 24%, and the ratio of the best direction to the worst by up to 37%.", "The heat capacity is 2.20 MJ/(m³ K). In displacements as large as classical thermal motion's, the cubic forces are 23% of the harmonic ones. The strongest bonds set that figure, which says little of a loosely held atom. Over all the modes, most of which carry little heat, the phonons' widths are on average 11.8% of their frequencies, and would be 2.5% without four-phonon scattering. Four-phonon collisions make 36% of the scattering of those that carry the heat.", "Half of the heat is carried by phonons below 136 cm⁻¹, and nine tenths below 187, in a spectrum that reaches 2281 and whose widest gap runs from 647 to 2247. Half is carried by free paths of over 12 nm, in modes that hold 3.0% of the heat capacity. Half is carried by phonons that are faster than 6.9 km/s, and half by those that live longer than 1.4 ps. These medians follow whichever modes still carry the heat, so more scattering can raise them. Those figures are of the mean over directions. In the worst one, half of the heat is carried by modes that hold 0.89% of the heat capacity, and the carriers' velocities have a median component that way of 0.91 km/s, and their lifetimes a median of 2.2 ps. In the best, those are 2.8%, 6.9 km/s and 1.3 ps.", "By frequency, 25% of the heat is carried below 75 cm⁻¹, and from there, in steps of 25 cm⁻¹, the shares are 20, 0, 32, 10, 6 and 4%, with 4% above 225. By branch, counted from the lowest at each wavevector, the first 6 carry 2, 9, 72, 9, 5 and 1%, and the other 3 together 1%.", "These are the 8 modes with the largest shares of the heat on this mesh of 5,733 wavevectors, each with its number of equivalent wavevectors, its frequency, speed and lifetime, and their joint share: branch 3 at q = (1/21, 0, 1/13), ×12, 51 cm⁻¹, 9.7 km/s, 5.3 ps, 1.9%; branch 3 at q = (1/21, 1/21, 1/13), ×12, 51 cm⁻¹, 9.6 km/s, 5.7 ps, 1.7%; branch 3 at q = (2/21, 1/21, 1/13), ×24, 51 cm⁻¹, 9.4 km/s, 3.1 ps, 1.6%; branch 3 at q = (2/21, 2/21, 1/13), ×12, 52 cm⁻¹, 9.2 km/s, 4.8 ps, 1.1%; branch 3 at q = (4/21, 1/21, 1/13), ×24, 52 cm⁻¹, 8.7 km/s, 2.5 ps, 1.0%; branch 3 at q = (2/21, 0, 1/13), ×12, 51 cm⁻¹, 9.5 km/s, 3.5 ps, 1.0%; branch 3 at q = (2/21, 1/21, 3/13), ×24, 137 cm⁻¹, 7.0 km/s, 3.1 ps, 0.9%; branch 3 at q = (4/21, 1/7, 3/13), ×24, 136 cm⁻¹, 6.9 km/s, 3.0 ps, 0.9%. The modes nearest Γ also stand for the longer waves that the mesh misses, so their shares, and those of the lowest frequencies, depend on the mesh. The four-phonon rates are sampled at random, so the lifetime and share of a mode that is scattered mostly that way can be far off.", "It would be the same with one isotope of each element, and 13% lower by relaxation times, which treat every collision as resisting the flow. Tunnelling between modes gives 5% of it, or 0.40 W/(m K), which is left out of the shares of the heat above. In grains of 100 nm, whose walls scatter every phonon, it is 6.62 W/(m K), or 87% as much. That includes 0.40 W/(m K) of tunnelling, which was calculated again with the walls' scattering added to the modes' widths. Of the heat in those grains, tunnelling aside, half is carried below 136 cm⁻¹ and nine tenths below 190, and the lowest three branches carry 82%. With tunnelling, the conductivity within such a grain is 0.40 W/(m K) along a, 0.40 along b and 19.0 along c. Tunnelling isn't calculated again for the mean value with one isotope of each element, but is held at 0.40 W/(m K). No value is given without four-phonon scattering, since it came out over three times as high or unphysical, as can happen where a mode has almost no three-phonon decay on the mesh.", "By the fitted force constants, the lowest optical mode at Γ is 223 cm⁻¹, moving the atoms mostly perpendicular to c, with 77% of its kinetic energy on N, 13% on C and 10% on Au; and the lowest mode of the waves that double the cell, at M, is 20 cm⁻¹, moving the atoms mostly along c, with 88% of its kinetic energy on Au. Under 40 cm⁻¹ the fit can be off by tens of cm⁻¹, and can hide a weak instability. A mode can be low because its atoms are heavy, so these shares needn't show which atom is held most loosely.", "At 600 K its phonons are strongly damped. Heat then also shifts their frequencies, which is left out, and can change the value by a third or more. The widths and the four-phonon share may be too high, and the conductivity too low, since the crystal has stiff bonds, with phonons up to 2281 cm⁻¹, and where such bonds swing, as in a molecular ion, this method can overstate four-phonon scattering.", "A separate calculation of its harmonic spectrum, by frozen waves, found no imaginary mode at its own wavevectors.", "The remaining notes are on the crystal's structure and ground state.", "At its size, the gap in r²SCAN+rVV10 is typically 20 to 40% too narrow, by our tests, and can be under half the real one."]}, "run_times": {"this_property": ["Drawing of randomly displaced supercells: 1 s on 4 vCPUs (AMD EPYC).", "r²SCAN+rVV10 single point, 34 runs: from 5 s (27 atoms, 18 k-points) to 16 s (30 atoms, 15 k-points) on 16 vCPUs, summing to 4.2 min.", "r²SCAN+rVV10 single point, 66 runs: from 6 s (18 atoms, 20 k-points) to 33 s (24 atoms, 18 k-points) on 4 vCPUs, summing to 21 min.", "r²SCAN DFPT permittivity and Born charges with their ground state (3 atoms, 600 k-points, 2,560-point k-mesh for the density and further k-points of its own for the field's response): 19 s on 4 vCPUs (AMD EPYC).", "phono3py and FourPhonon, phonon Boltzmann transport with three-phonon scattering and randomly sampled four-phonon processes, after a fit of force constants to given forces (3 atoms, 5,733 three-phonon q-points): 4.3 min on 16 vCPUs (Intel Xeon).", "Together these used 3.7 vCPU-hours."]}}